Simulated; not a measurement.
{"formula": "YMg2Ni9", "space_group": "R-3m", "property": "vacancy", "of": {"defect": "Ni vacancy", "site": ["Ni", "6c", 0, 0, 0.3337], "charge": 0}, "method": {"name": "r²SCAN supercell, relaxed in a fixed cell", "program": "dft", "known_error": "In 25 pure metals the vacancy's energy was 0.3 eV from the measured one on average and up to 1.1 eV off; no alloy or metallic compound was checked, and of magnetic compounds only two oxides, whose O vacancies were 0.3 and 0.9 eV too high."}, "notes": ["It is in a ferromagnetic supercell of 48 atoms that repeats every 9.6 Å.", "In the compound the chemical potential of Ni is at most its element's, and wherever it is lower, the vacancy costs less by as much.", "An element's sites are numbered in the order in which the structure lists them."], "caution": "The crystal's structure or ground state is in some doubt; see the notes after the results.", "values": {"formation_energy_with_its_atom_put_in_its_element_eV": 0.97, "the_same_with_no_atom_moved_eV": 1.11, "element_as": "ferromagnetic fcc Ni (space group Fm-3m)", "change_of_net_moment_muB": -0.4}, "structure": {"cell": {"a": 4.809, "c": 23.393}, "sites": [["Y", "3a", 0, 0, 0], ["Mg", "6c", 0, 0, 0.144], ["Ni", "3b", 0, 0, 0.5], ["Ni", "6c", 0, 0, 0.3337], ["Ni", "18h", 0.1654, 0.8346, 0.2492]], "relaxed_in": "r²SCAN", "starting_structure": "a calculated one from the Materials Cloud three-dimensional crystals database, as copied in the data set Massive Atomic Diversity"}, "ground_state": {"method": "r²SCAN", "program": "dft", "energy_above_hull_meV_per_atom": 0, "magnetic_order": "ferromagnetic"}, "notes_on_the_results": {"notes": ["Of the sites that DFT relaxed, the cheapest is Ni2.", "Relaxing moves the nearest atoms: 9 Ni by 0.01 Å outwards on average; 3 Y by 0.12 Å inwards.", "A learned potential (PET-OMat) gave DFT its first guesses, and found no other low minimum by pushing the atoms around this vacancy. Also relaxed: Ni1, 0.57 eV higher (its largest move is Ni's 0.03 Å); Ni3, 0.61 eV higher (its largest move is Ni's 0.05 Å). That comparison is only on the relaxation's coarser k-points.", "The remaining notes are on the crystal's structure and ground state.", "DFT often gives a metal weak moments that the real one lacks, so this one's may not be real."]}, "run_times": {"this_property": ["The learned potential PET-OMat, relaxations of a supercell with a vacancy (47 atoms, 3 defect positions): 37 s on 16 vCPUs (Intel Xeon).", "r²SCAN relaxation in a fixed cell, 4 runs (3×3×3 k-mesh, spin-polarised, 4 steps): from 39 s to 81 s (both of those: 47 atoms) on 16 vCPUs, summing to 3.8 min.", "r²SCAN single point, 5 runs (spin-polarised): from 31 s (12 atoms, 864 k-points) to 4.5 min (47 atoms, 6×6×6 k-mesh) on 16 vCPUs (Intel Xeon), summing to 8.1 min.", "r²SCAN single point (12 atoms, 108 k-points, spin-polarised): 21 s on 4 vCPUs (Intel Xeon).", "Together these used 3.4 vCPU-hours.", "Its runs, timed or not, include those on the perfect crystal, but not any shared ones behind its element's energy."]}}